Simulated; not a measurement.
{"formula": "KZnF3", "space_group": "Pm-3m", "property": "Bader charges", "method": {"name": "r²SCAN, with Bader's analysis of the density", "program": "our DFT code", "known_error": "In our tests on over 100 crystals, our DFT code's and VASP's mean charges of an element differed by 0.01 e in the median, and by about 0.3 e at most, in perchlorates, where our DFT code's match a calculation with all the electrons."}, "notes": ["A Bader charge is not an oxidation state: in a salt it's usually smaller, and in an alloy it also counts how the atoms share the space.", "Our own script averages the atoms' charges, and gives any maximum of the density on a bond between two like atoms of a non-metal or metalloid to those atoms.", "The remaining notes are on the crystal's structure and ground state.", "The gap of a halide in r²SCAN is typically 25 to 35% too narrow, by our tests."], "values": {"mean_charges_e": {"K": 0.9, "Zn": 1.52, "F": -0.8}, "mean_basin_volumes_Å3": {"K": 17.6, "Zn": 8.3, "F": 13.5}}, "structure": {"cell": {"a": 4.046}, "sites": [["K", "1a", 0, 0, 0], ["Zn", "1b", 0.5, 0.5, 0.5], ["F", "3c", 0, 0.5, 0.5]], "relaxed_in": "r²SCAN", "starting_structure": "a calculated one from the Open Quantum Materials Database"}, "ground_state": {"method": "r²SCAN", "program": "our DFT code", "energy_above_hull_meV_per_atom": 0, "magnetic_order": "none"}, "notes_on_the_results": {"notes": ["The remaining notes are on the crystal's structure and ground state.", "The crystal's relaxation began in space group I4/mcm with 10 atoms in the primitive cell, and ended within 0.03 Å of the higher symmetry of space group Pm-3m."]}, "run_times": {"this_property": ["Our DFT code, r²SCAN single point with Bader charges (5 atoms, 9×9×9 k-mesh): 5 s on 4 vCPUs (Intel Xeon)."]}}